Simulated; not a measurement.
{"formula": "Pb", "space_group": "Fm-3m", "property": "relaxed structure and ground state", "method": {"name": "vdW-DF-cx", "program": "VASP 6.6.1", "in_general": "The crystal is relaxed with density functional theory in VASP, a plane-wave PAW code, using vdW-DF-cx, a nonlocal van der Waals functional, with spin. DFT starts from a learned potential's guess (PET-MAD or PET-OMat) where that lies near the starting structure, and from the starting structure too where the guess goes far. A few collinear magnetic orders are tried wherever a moment survives, and the relaxation keeps the starting symmetry unless such an order lowers it. All this is at 0 K, for perfectly ordered crystals, without zero-point energy, spin–orbit coupling or a Hubbard U. VASP gives the energies, forces and stresses, and our own optimiser moves the atoms and the cell, with the stress corrected for the finite cutoff."}, "values": {"volume_Å3_per_atom": 30.18, "density_g_per_cm3": 11.4, "formation_energy_eV_per_atom": 0.0, "band_gap_eV": 0.0, "magnetic_order": "none"}, "structure": {"cell": {"a": 4.942}, "sites": [["Pb", "4a", 0, 0, 0]], "relaxed_in": "vdW-DF-cx", "starting_structure": "a measured one from the Crystallography Open Database", "before_relaxation": {"space_group": "Fm-3m", "cell": {"a": 4.95}, "sites": [["Pb", "4a", 0, 0, 0]]}}, "measured": ["Measured at an unlisted temperature: a = 4.950 Å (Bouad et al., Journal of Solid State Chemistry 173, 189, 2003; COD 1531228). The relaxed volume is 0.5% smaller."], "notes_on_the_results": {"notes": ["Relaxed Pb: space group Fm-3m, 1 atom in the primitive cell, 30.18 Å³ per atom, 11.40 g/cm³", "Neighbours: Pb has 12 Pb at 3.49 Å [cuboctahedron].", "Formation energy: 0.000 eV per atom, from fcc Pb (space group Fm-3m).", "Magnetism: no moments survive from a start with parallel spins.", "Band gap (vdW-DF-cx): none, so it is a metal. The density of states at the Fermi level, averaged over about 0.1 eV, is 0.49 per eV per atom."]}, "run_times": {"this_calculation": ["VASP, vdW-DF-cx single point (1 atom, 5×5×5 k-mesh, spin-polarised, light settings): 11 s on 16 vCPUs (AMD EPYC).", "The learned potential PET-OMat, finite-difference Hessian to precondition DFT's relaxation, 2 runs (1 atom): 9 to 10 s each on 4 vCPUs (AMD EPYC).", "VASP, vdW-DF-cx relaxation, 2 runs (1 atom): 40 s (11×11×11 k-mesh, 4 steps) and 58 s (15×15×15 k-mesh, 3 steps) on 16 vCPUs.", "VASP, vdW-DF-cx single point with band energies (1 atom, 11×11×11 k-mesh, bands at 132 k-points): 22 s on 16 vCPUs (AMD EPYC).", "Together these used 36 vCPU-minutes."]}}